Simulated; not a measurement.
{"formula": "SrMnO3", "space_group": "C2/m", "property": "magnetic ground state among collinear orders", "method": {"name": "r²SCAN+U (U = 1.7 eV on Mn)", "program": "dft", "known_error": "On oxides and halides with a U in our tests, it told rightly whether a magnet has a net moment or is an antiferromagnet in 158 of 184, missed measured ordered moments by 0.3 μB on average, and gave an order to 10 of 11 that really have none. Its competing phases and elements may have used any of our builds. Put on one zero, their energies agreed within 0.13 meV per atom in nine of ten, but about one magnetic run in fifty ended in another state."}, "notes": ["The moments are spins alone, and a site's is that within a sphere whose radius is about 0.4 of its atom's shortest bond.", "A label such as Mn1 counts that element's sites, in the structure's order.", "In our tests on oxides, the gap in r²SCAN with a U missed measured ones by 0.5 eV on average, and was about as often too wide as too narrow."], "caution": "Some of these results are doubtful; see the notes after them.", "structure": {"cell": {"a": 9.588, "b": 5.455, "c": 4.857, "beta": 99.94}, "sites": [["Sr", "4i", 0.3324, 0, 0.2635], ["Mn", "2a", 0, 0, 0], ["Mn", "2c", 0, 0, 0.5], ["O", "4i", 0.1545, 0, 0.806], ["O", "8j", 0.0775, 0.2311, 0.2795]], "relaxed_in": "r²SCAN+U (U = 1.7 eV on Mn)", "starting_structure": "a calculated one from the Alexandria database"}, "values": {"magnetic_order": "antiferromagnetic", "kind_of_order_is_decided_in_this_method": true, "net_moment_μB_per_formula_unit": 0.0, "site_moments_μB": {"Mn1": [2.53, -2.53], "Mn2": [2.52, -2.52]}, "list_of_orders": [{"order": "the ground state's order (spins opposed in all of the Mn1–Mn2 pairs at 2.46 Å, all of the Mn1–Mn1 pairs at 5.45 Å and half at 5.52 Å)", "energy_meV_per_magnetic_atom": -94}, {"order": "spins opposed in all of the Mn1–Mn2 pairs at 2.46 Å, none of the Mn1–Mn1 pairs at 5.45 Å and all at 5.52 Å", "energy_meV_per_magnetic_atom": -93}, {"order": "spins opposed in all of the Mn1–Mn2 pairs at 2.46 Å, none of the Mn1–Mn1 pairs at 5.45 Å and none at 5.52 Å", "energy_meV_per_magnetic_atom": -93}, {"order": "parallel spins", "energy_meV_per_magnetic_atom": 0}]}, "ground_state": {"method": "r²SCAN+U", "program": "dft", "energy_above_hull_meV_per_atom": 44}, "notes_on_the_results": {"notes": ["By their coarse meshes of k-points, the list's energies can be several meV off.", "The crystal lies 44 meV per atom above another structure of this formula, one from the Materials Project in space group C222_1.", "Spins are opposed in all of the Mn1–Mn2 pairs at 2.43 Å. The spins form alternating (1 1 −2) layers, 2.2 Å apart.", "This is the lowest state found from 11 collinear starts. The list's distances and energies, per Mn, are from rougher runs with fewer k-points, on the structure relaxed from parallel spins. With the two compared states relaxed and with the full k-points, this state lies 101 meV per Mn below parallel spins. The list leaves out further states, from −46 up."]}}